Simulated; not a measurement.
{"formula": "Li2ZnSnS4", "space_group": "Pc", "property": "band gap", "method": {"name": "HSE06, without phonons or spin–orbit coupling, but for the values that name the coupling", "program": "dft", "known_error": "In our tests on 150 semiconductors to which it gave 1 to 4 eV, HSE06 missed the measured gap by 0.3 eV on average, and was up to about 1 eV too narrow in ionic ones."}, "notes": ["The change that spin–orbit coupling makes to the gap is from HSE06 made self-consistent with it."], "values": {"band_gap_eV": 3.37, "gap_type": "direct", "valence_top_at": "Γ", "conduction_bottom_at": "Γ", "least_direct_gap_eV": 3.37, "band_gap_with_spin_orbit_eV": 3.35, "least_direct_gap_with_spin_orbit_eV": 3.35}, "measured": ["Measured: band gap 2.87 eV (powder, diffuse reflectance)."], "structure": {"cell": {"a": 6.393, "b": 6.734, "c": 10.211, "beta": 128.72}, "sites": [["Li", "2a", 0, 0.1633, 0], ["Li", "2a", 0.253, 0.3346, 0.7535], ["Zn", "2a", 0.7475, 0.3263, 0.2506], ["Sn", "2a", 0.4989, 0.1724, 0.5024], ["S", "2a", 0.116, 0.1799, 0.4964], ["S", "2a", 0.3832, 0.3271, 0.2529], ["S", "2a", 0.6262, 0.1657, 0.0087], ["S", "2a", 0.866, 0.3446, 0.7487]], "relaxed_in": "r²SCAN", "starting_structure": "a calculated one from the Materials Project"}, "ground_state": {"method": "r²SCAN", "program": "dft", "energy_above_hull_meV_per_atom": 0, "band_gap_eV": 2.73, "band_gap_with_spin_orbit_eV": 2.72, "magnetic_order": "none"}, "run_times": {"this_property": ["HSE06 single point with band energies (16 atoms, 36 k-points, bands at 5 k-points): 38 s on 16 vCPUs (Intel Xeon).", "HSE06 single point (16 atoms, 12 k-points): 9 s on 16 vCPUs (AMD EPYC).", "HSE06+SOC single point (16 atoms, 12 k-points): 40 s on 16 vCPUs (AMD EPYC).", "Together these used 23 vCPU-minutes."]}}